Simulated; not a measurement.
{"formula": "Ga2Se3", "space_group": "Cc", "property": "a calculation that gave no result", "of": {"calculation": "a search for hops in a learned potential", "settings": {"ion": "Ga", "by": "vacancy"}}, "method": {"name": "a search for hops in a learned potential, for the crystal as relaxed in r²SCAN", "program": "UPET 0.3.1, and our DFT code"}, "notes": ["The remaining notes are on the crystal's structure and ground state.", "The gap in r²SCAN is typically 20 to 30% too narrow, by our tests."], "caution": "The crystal's structure or ground state is in some doubt; see the notes after the results.", "structure": {"cell": {"a": 6.727, "b": 11.829, "c": 6.696, "beta": 108.6}, "sites": [["Ga", "4a", 0, 0.085, 0], ["Ga", "4a", 0.032, 0.2514, 0.5036], ["Se", "4a", 0.1342, 0.4146, 0.3631], ["Se", "4a", 0.145, 0.2565, 0.8898], ["Se", "4a", 0.1617, 0.0782, 0.3849]], "relaxed_in": "r²SCAN", "starting_structure": "a measured one from the Crystallography Open Database"}, "ground_state": {"method": "r²SCAN", "program": "our DFT code", "energy_above_hull_meV_per_atom": 0, "magnetic_order": "none"}, "notes_on_the_results": {"notes": ["No barrier is given for Ga by vacancies, since the search in the learned potential failed to reach the saddle of a hop that may decide the barrier, and a second search, in PET-OMat, gave no sound path either. So DFT had no sound path to calculate. The search ran in the learned potential PET-MAD, in a supercell of 50 atoms that repeats every 10.9 Å, with the crystal's lattice held. The vacancy and its saddles were then relaxed again in a cell of 300 atoms (20.4 Å), whose energies are given. The potential has no notion of charge. The vacancy is lowest at Ga1. It is 0.43 eV higher at Ga2 (1 atom of Se has moved 1.3 Å). Energies are counted from the vacancy's lowest form. The vacancy's lowest hops are one from Ga1 to Ga2, of 3.70 Å, with its saddle at 1.26 eV in the smaller cell; one from Ga2 to Ga2, of 3.92 Å along [101], at 1.42 eV (1.89 in the smaller cell); one from Ga1 to Ga2, of 3.93 Å, at 1.45 eV; one from Ga1 to Ga2, of 5.46 Å, at 1.46 eV (2.19 in the smaller cell); one from Ga2 to Ga2, of 5.45 Å along [1 0 −1], at 2.28 eV in the smaller cell. A saddle that is given only for the smaller cell couldn't be followed into the larger. Of 11 candidate hops, 5 were followed to a saddle. As the potential relaxes them, without DFT, the hops that it followed to a saddle cross the crystal along [101] at 1.42 eV, which fails a check and may be far off. That figure doesn't count as a value. Halfway along, and roughly relaxed by the potential in the smaller cell, 2 hops whose saddles weren't reached lie at 1.20 eV and 1.38 eV. The search broke down there, so that is no result. Their bands had their highest images at 14.99 eV and 17.91 eV when given up, which is no result either. The search was then repeated with PET-OMat as the potential. As the potential relaxes them, without DFT, the hops that it followed to a saddle cross the crystal along c at 1.10 eV, which is at best an upper limit. That figure doesn't count as a value. Halfway along, and roughly relaxed by the potential in the smaller cell, 2 hops whose saddles weren't reached lie at 0.89 eV and 1.23 eV. The search broke down there, so that is no result. Their bands had their highest images at 4.88 eV and 3.47 eV when given up, which is no result either. Every barrier, place, length and energy here, but the perfect crystal's, comes from structures that the learned potential relaxed and DFT didn't. Fixed settings of the search for hops, unless a run says otherwise: BFGS relaxes the defect's forms to 0.015 eV/Å or for 150 steps, whichever comes first. Each hop is first relaxed halfway along, in up to 5 of the roomiest ways past the atoms in between. Only hops that may bear on a barrier, and a few more, get a band, by one of those ways. Another way gets one only if its middle lies below that band's top, so a lower way can be missed. A band starts with 5 to 9 images between its ends, and has springs of 1 eV/Å² and the improved tangent. FIRE moves it to 0.3 eV/Å or for 25 steps, and then, with its top image climbing and looser limits for the others, to 0.04 eV/Å or for 80 steps. A band that passes a resting place is split there. A top image that hasn't settled is then moved on its own, by BFGS. A hop is given up if its ends relax to other places, if over 0.12 eV/Å is left on its top image, or if an atom jumps over 2.2 Å between images. In a larger cell BFGS relaxes each form and saddle to 0.01 eV/Å or for 110 steps, with a saddle kept from moving along its band. Any band still running 120 minutes into the search is stopped, and so is any relaxation at 180 minutes. Within one search, any second potential only recalculates the energies, with no atom moved, and its figures aren't given here.", "The remaining notes are on the crystal's structure and ground state.", "Only estimates put some other structures of this formula higher, so one may still be lower. They rest partly on a stored DFT result in VASP's r²SCAN, shifted by a fit to the scale of our DFT code's r²SCAN, and partly on a structure that a learned potential relaxed, and DFT didn't."]}, "run_times": {"this_calculation": ["The learned potential PET-MAD, relaxations and nudged elastic bands for a vacancy's hops, then single points of the smaller cell in PET-OMat (49 atoms, at least 5 paths, minima and saddles relaxed again with 299 atoms): 24 min on 16 vCPUs (AMD EPYC).", "The learned potential PET-OMat, relaxations and nudged elastic bands for a vacancy's hops, then single points of the smaller cell in PET-MAD (49 atoms, at least 5 paths, minima and saddles relaxed again with 299 atoms): 17 min on 16 vCPUs (AMD EPYC).", "Together these used 11 vCPU-hours."]}}